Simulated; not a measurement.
{"formula": "SiC", "space_group": "P6_3mc", "property": "point defect", "of": {"defect": "Sr on C's site", "site": ["C", "2a", 0, 0, 0.1874]}, "method": {"name": "r²SCAN supercell at one k-point, searched from several starting structures in PBEsol, corrected for its size, and set against HSE06's band edges, with the energies of the states that are stable or nearly so from a larger supercell of 184 atoms", "program": "VASP 6.6.1, with our DFT code for the band edges and the permittivity, and pydefect 0.10.1 for the correction", "known_error": "This sort of defect wasn't checked systematically, but donors' levels deeper than 0.1 eV were 0.4 eV from measured ones on average, and anion vacancies' 0.6 eV; formation energies were 0.5 eV off for Schottky and Frenkel pairs, nearly all in halides, and a like calculation of neutral oxygen vacancies was 0.8 eV off; those tests had no larger supercell."}, "notes": ["The remaining notes are on the crystal's structure and ground state.", "A crystal with this formula and space group has been made, but this one began from another, predicted structure, and needn't have the same arrangement of atoms.", "The gap in r²SCAN is typically 20 to 30% too narrow, by our tests."], "caution": "Some of these results are doubtful; see the notes after them.", "structure": {"cell": {"a": 3.078, "c": 10.076}, "sites": [["Si", "2a", 0, 0, 0], ["Si", "2b", "1/3", "2/3", 0.2501], ["C", "2a", 0, 0, 0.1874], ["C", "2b", "1/3", "2/3", 0.4381]], "relaxed_in": "r²SCAN", "starting_structure": "a calculated one from the Alexandria database"}, "values": {"host_band_gap_eV": 3.14, "stable_charges": [4, 3, 2, 1, -1], "further_charges_may_be_stable": true, "transition_levels": [{"charges": "+4/+3", "above_valence_band_eV": 0.61, "below_conduction_band_eV": 2.54}, {"charges": "+3/+2", "above_valence_band_eV": 1.64, "below_conduction_band_eV": 1.5}, {"charges": "+2/+1", "above_valence_band_eV": 2.02, "below_conduction_band_eV": 1.12}, {"charges": "+1/-1", "above_valence_band_eV": 2.76, "below_conduction_band_eV": 0.38}], "formation_energy_with_fermi_level_at_valence_band_top_eV": {"+4": 5.99, "+3": 6.6, "+2": 8.24, "+1": 10.26, "0": 13.15, "-1": 15.78, "-2": 19.5}, "formation_energy_with_fermi_level_in_mid_gap_eV": 11.31, "growth_for_these_energies": {"favours_the_defect": "most", "chemical_potentials_from_elements_at_0_K_eV": {"Sr": -0.92, "C": -0.42}, "in_equilibrium_with": ["solid SrSi from the Materials Project"]}, "unpaired_electrons": {"+4": 0, "+3": 1, "+2": 0, "+1": 1, "-1": 1}, "capture_of_a_carrier": {"charge_before": 2, "captures": "hole", "zero_phonon_line_eV": 1.64, "relaxation_energy_eV": 0.3, "mean_phonon_energy_meV": 81, "huang_rhys_factor": 3.7, "classical_barrier_to_nonradiative_capture_eV": 1.51, "emission_peak_if_radiative_eV": 1.34, "emission_width_at_300_K_eV": 0.38}}, "ground_state": {"method": "r²SCAN", "program": "our DFT code", "energy_above_hull_meV_per_atom": 0, "magnetic_order": "none"}, "notes_on_the_results": {"notes": ["Charges from +4 to −2 were calculated, in a supercell of 96 atoms whose images lie 10.1 Å apart. There, at one mean-value k-point, away from Γ, VASP relaxed 57 defect structures with PBEsol, and then, with r²SCAN, the best at each charge that the defect held. A relaxation stops, often at its first step in the second functional, once it is predicted to gain under 4 meV more in the first or 8 meV in the second, and that gain is counted. One that runs out of steps may have up to 50 meV left. The size correction (after Kumagai and Oba) uses a static permittivity of 9.8 to 10.4 by axis. Each of two sites of C had its own search through the charges. The numbers here are for the site C1, on which the defect costs least in r²SCAN, to within 0.05 eV, at a charge of +1.", "Aligned by the mean electrostatic potential, HSE06's valence-band top lies 0.49 eV below r²SCAN's, and its conduction-band bottom 0.04 eV above r²SCAN's, whose gap is 2.61 eV with the supercell's settings. Unless it is said below, a deep level stays put while those edges move, so its depth changes by that edge's shift.", "With r²SCAN, VASP also relaxed the states that are stable or nearly so in a larger supercell, of 184 atoms whose images lie 13.0 Å apart, and corrected them likewise. That changed their energies by −0.18 eV at +4, −0.14 eV at +3, −0.11 eV at +2, −0.12 eV at +1, +0.01 eV at 0 and −0.20 eV at −1. The results include those changes, while the structures, the relaxation that follows a capture and any other state's energy are the first cell's. Counting from the valence-band top, the first cell alone gave (+4/+3) at 0.56 eV; (+3/+2) at 1.61 eV; (+2/+1) at 2.04 eV; (+1/0) at 2.75 eV; (0/−1) at 2.84 eV. A still larger cell might move the formation energy by up to as much again, either way.", "The level (+1/−1) takes more than one electron at once (negative U), and there the charge 0 lies 0.13 eV higher.", "At a charge of −1, with one unpaired electron and 71% of the atoms' spin on two Si and one Sr, it has 6 Si at 2.53 to 2.93 Å and 5 C at 2.53 to 2.96 Å, where C had 4 Si at 1.89 Å and 1 C at 3.08 Å, and lies 0.9 Å off the site, and 2 Si atoms have moved 1.0 Å away from the defect's site. At a charge of +1, with one unpaired electron and 72% of the atoms' spin on two Si and one Sr, it has 6 Si at 2.55 to 2.93 Å and 4 C at 2.62 Å, where C had 4 Si at 1.89 Å, and lies 0.9 Å off the site, and 2 Si atoms have moved 1.0 to 1.1 Å away from the defect's site. At a charge of +2, it has 6 Si at 2.54 to 2.90 Å and 5 C at 2.58 to 3.10 Å, where C had 4 Si at 1.89 Å and 1 C at 3.08 Å, and lies 0.9 Å off the site, and 2 Si atoms have moved 1.0 to 1.1 Å away from the defect's site. At a charge of +3, with one unpaired electron and 51% of the atoms' spin on one Si, it has 6 Si at 2.54 to 2.90 Å and 6 C at 2.58 to 3.10 Å, where C had 4 Si at 1.89 Å and 2 C at 3.08 Å, and lies 0.9 Å off the site, and 2 Si atoms have moved 1.0 to 1.1 Å away from the defect's site. At a charge of +4, it has 6 Si at 2.56 to 2.93 Å and 6 C at 2.58 to 3.09 Å, where C had 4 Si at 1.89 Å and 2 C at 3.08 Å, and lies 0.9 Å off the site, and 2 Si atoms have moved 1.0 to 1.1 Å away from the defect's site.", "At a charge of +2 the defect can capture a hole from the valence-band top, which frees 1.64 eV. The atoms then move, by 0.7 amu^½ Å in mass-weighted distance, and give 0.30 eV to phonons, so the emission peaks at 1.34 eV. Of that relaxation, 0.09 eV is the correction for the cell's size, mostly for the ions' polarisation beyond it. The motion and its forces are only those within the cell. By the forces that set off that motion, the phonons' mean energy is 81 meV, and so the Huang–Rhys factor is 3.7. That makes the band 0.37 eV wide at half its height in the cold, and 0.38 eV at 300 K. The two states' parabolas cross 1.5 eV up, which is the classical barrier to capture without light. Any error in HSE06's gap passes into these energies. Stiff modes rule the phonons' mean energy, so the Huang–Rhys factor is a lower bound. In our tests in GaN, this method's emission peaks were 0.15 to 0.9 eV too low.", "Not every starting structure settled in the search for a distortion that traps an electron at a charge of +2, so a lower state at a charge of +1 may have been missed.", "The levels on the other site are only for information, and are from r²SCAN's energies in the first supercell, counted from HSE06's valence-band top. On C2 it costs 0.62 eV more in mid-gap, and has (+4/+3) at 0.73 eV; (+3/+2) at 0.96 eV; (+2/0) unsettled at 2.02 eV; (0/−1) at 2.44 eV; (−1/−2) at 2.93 eV. So a lower state on another site may have been missed.", "These further numbers aren't settled. At a charge of +1 the search for a trapped electron found one that is bound by 1.35 eV, but its level reached the gap's other edge, where this method can't follow it. The distortion that traps the electron costs 0.28 eV, so that its light would peak at 1.51 eV.", "The supercell's shape and volume were held, and the strain around this Sr reaches its images, so the formation energies may be too high or too low.", "The size correction reaches 3.1 eV in the first supercell, so the energy at a charge of +4 and +3 is less sure. No charge more positive than +4 was calculated, though it may reach one, so a level may be missing, and the formation energy too high. Only the nearest neighbours are listed, so longer bonds may be left out. An element's sites are numbered in the order in which the structure lists them. HSE06 often makes so wide a gap too narrow, by a few tenths of an eV or, in the widest, by over 2 eV, so levels may lie further from one edge or both than is given, and one just inside the true gap may be missed. The edges' error also passes into the formation energies of charged states, and of those with a shallow or localised carrier.", "The functionals r²SCAN, HSE06 and DD-RSH-CAM agree that this defect can turn positive (a donor level) or negative (an acceptor level), and that it is stable at a charge of +4, +3, +2, +1 and −1. A level counts here however deep it is, and needn't dope the crystal. Further charges may be stable in each. Of the levels that can be compared, (+1/−1) differs most: r²SCAN, HSE06 and DD-RSH-CAM put it 88%, 85% and 84% of the way up their gaps, and differ by 4% of the gap. These results aren't independent: each hybrid starts from r²SCAN's structures and spins and tries no other charge, and r²SCAN takes HSE06's band edges.", "Across a series of dopants on C's site in this crystal, r²SCAN, HSE06 and DD-RSH-CAM mostly agree on the trend of the levels that all three give as values. Among 26 dopants, 612 pairs of those levels have the same charges and lie at least 5% of the gap apart in some functional, and all three put 551 of these pairs in the same order. That leaves out any level that one of them doesn't settle, on which they may agree less. On whether a dopant can turn positive, negative, both or neither anywhere in the gap, they agree for 20 of the 24 whose stable charges all three give."]}, "run_times": {"this_property": ["Our DFT code, r²SCAN single point (8 atoms, 192 k-points): 10 s on 4 vCPUs (Intel Xeon).", "Our DFT code, HSE06 single point with band energies (8 atoms, 192 k-points, bands at 2 k-points): 10 s on 16 vCPUs (Intel Xeon).", "Our DFT code, r²SCAN single point with band energies (8 atoms, 300 k-points, bands at 4 k-points): 7 s on 4 vCPUs (Intel Xeon).", "Our DFT code, r²SCAN DFPT Γ-point phonons, permittivity and Born charges with their ground state (8 atoms, 192 k-points, further k-points of its own for the field's response): 13 s on 16 vCPUs (Intel Xeon).", "pydefect, finite-size charge corrections, 73 runs: 2 to 4 s each on 4 vCPUs, summing to 2.7 min.", "Its runs, timed or not, include those on the perfect crystal, and any on an element, but not those behind its hull of competing phases."]}}